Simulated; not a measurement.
{"formula": "CrOF", "space_group": "P2_1/m", "property": "relaxed structure and formation energy", "method": {"name": "r²SCAN+U (U = 1 eV on Cr)", "program": "dft", "known_error": "On oxides and halides with a U in our tests, it missed measured formation enthalpies by 0.03 eV per atom and volumes by 1% on average. Its competing phases and elements may have used any of our builds. Put on one zero, their energies agreed within 0.13 meV per atom in nine of ten, but about one magnetic run in fifty ended in another state."}, "notes": ["A learned potential took the relaxation's first steps, and DFT finished it. No distortion of lower symmetry was looked for, except any that an order of spins or orbitals brings, so the crystal may be unstable against one.", "The hull is built from a list of measured and predicted phases of these elements, in the same method. Most of those were relaxed by a learned potential and then loosely by DFT, which in a few left the potential's cell as it was.", "The energies of the metals with a U, and of O₂, F₂ and Cl₂, each have a shift that is fitted to measured formation enthalpies.", "In our tests on fluorides of Cr and Co, the method favoured the metal's higher valence by about 0.2 eV per metal atom, which bears on the energy above the hull.", "A label such as Cr1 counts that element's sites, in the structure's order.", "The formation energy is relative to Cr's fitted energy, O₂'s fitted energy and F₂'s fitted energy.", "In our tests on oxides, the gap in r²SCAN with a U missed measured ones by 0.5 eV on average, and was about as often too wide as too narrow.", "r²SCAN+U can choose the wrong magnetic order, or give one to a crystal that really has none."], "values": {"formation_energy_eV_per_atom": -2.579, "energy_above_hull_meV_per_atom": 93, "band_gap_eV": 1.9, "gap_is_direct": false, "least_direct_gap_eV": 1.98, "density_g_per_cm3": 4.0, "volume_Å3_per_atom": 12.04, "magnetic_order": "ferrimagnetic", "kind_of_order_is_decided_in_this_method": true, "net_moment_μB_per_formula_unit": 0.0, "dimensions_of_bonding": 3, "is_polar": false, "nearest_neighbours_Å": {"Cr–O": 1.88, "Cr–F": 1.92}, "neighbours": {"Cr1": "4 O (1 at 1.88, 2 at 1.90 and 1 at 2.05 Å) and 2 F at 2.09 Å [CrO₄F₂ octahedron, angles 78 to 104°]", "Cr2": "2 O at 1.89 and 1.96 Å and 4 F (2 at 1.92 and 2 at 2.01 Å) [CrO₂F₄ octahedron, angles 81 to 102°]", "Cr3": "5 O (2 at 1.92, 1 at 1.94 and 2 at 2.03 Å) and 1 F at 2.17 Å [CrO₅F octahedron, uneven bonds, angles 76 to 103°]", "Cr4": "3 F (2 at 1.95 and 1 at 2.02 Å) and 3 O (1 at 1.95 and 2 at 1.97 Å) [CrF₃O₃ octahedron, angles 80 to 101°]", "O1 and O3": "3 Cr at 1.88 to 1.92 Å", "O2 and O4": "4 Cr at 1.94 to 2.05 Å", "F1 and F2": "2 Cr at 1.92 to 1.95 Å (101 to 102° apart)", "F3 and F4": "3 Cr at 2.01 to 2.17 Å"}, "shortest_distances_of_other_pairs_Å": {"Cr–Cr": 2.94}, "lowest_mixture_of_other_formulas": [{"formula": "Cr2O3", "space_group": "R-3c", "share_of_atoms": 0.556, "formation_energy_eV_per_atom": -2.375, "structure_is_from": "the Materials Project"}, {"formula": "CrF3", "space_group": "R-3c", "share_of_atoms": 0.444, "formation_energy_eV_per_atom": -3.044, "structure_is_from": "the Materials Project"}], "energy_above_that_mixture_meV_per_atom": 93}, "structure": {"cell": {"a": 7.623, "b": 2.993, "c": 12.726, "beta": 95.82}, "sites": [["Cr", "2e", 0.119, 0.25, 0.2408], ["Cr", "2e", 0.2277, 0.25, 0.6581], ["Cr", "2e", 0.6609, 0.25, 0.5423], ["Cr", "2e", 0.8364, 0.25, 0.9699], ["O", "2e", 0.0207, 0.25, 0.7285], ["O", "2e", 0.0285, 0.25, 0.0833], ["O", "2e", 0.2572, 0.25, 0.3719], ["O", "2e", 0.4117, 0.25, 0.5611], ["F", "2e", 0.2983, 0.25, 0.9826], ["F", "2e", 0.6743, 0.25, 0.2616], ["F", "2e", 0.7262, 0.25, 0.8186], ["F", "2e", 0.8666, 0.25, 0.4367]], "relaxed_in": "r²SCAN+U (U = 1 eV on Cr)", "before_relaxation": {"source": "a calculated one from the Alexandria database", "space_group": "P2_1/m", "cell": {"a": 7.79, "b": 3.057, "c": 12.927, "beta": 94.85}, "sites": [["Cr", "2e", 0.1238, 0.25, 0.2392], ["Cr", "2e", 0.2222, 0.25, 0.6564], ["Cr", "2e", 0.6579, 0.25, 0.5453], ["Cr", "2e", 0.8362, 0.25, 0.9735], ["O", "2e", 0.0161, 0.25, 0.7296], ["O", "2e", 0.032, 0.25, 0.0826], ["O", "2e", 0.2635, 0.25, 0.3694], ["O", "2e", 0.4075, 0.25, 0.5586], ["F", "2e", 0.2964, 0.25, 0.9768], ["F", "2e", 0.6814, 0.25, 0.2634], ["F", "2e", 0.7243, 0.25, 0.8229], ["F", "2e", 0.8687, 0.25, 0.4373]]}}, "notes_on_the_results": {"notes": ["Through its 2 to 5 O and 1 to 4 F, each Cr shares edges with 4 to 6 Cr, and corners with 1 to 5 Cr (Cr–O–Cr 128 to 151°).", "Another structure of this formula, one from the Materials Project in space group Pmmn, lies 58 meV per atom below the crystal. That structure has a formation energy of −2.637 eV per atom and 11.1 Å³ per atom, and is listed with 6 atoms in its primitive cell. On its own mesh of k-points, that structure's gap is 2.4 eV in r²SCAN+U (a full calculation may find another magnetic order, and a gap that differs by about 1 eV).", "Occupations of the d shells' natural orbitals, out of 1 for each spin, with U = 1 eV on Cr: Cr1, majority 0.98 × 2, 0.97, 0.30, 0.27 and minority 0.24, 0.21, 0.12, 0.11, 0.07; Cr2, majority 0.98 × 2, 0.97, 0.31, 0.21 and minority 0.25, 0.17, 0.12, 0.09, 0.06; Cr3, majority 0.98 × 3, 0.32, 0.27 and minority 0.25, 0.20, 0.11, 0.09, 0.08; Cr4, majority 0.98 × 3, 0.29 × 2 and minority 0.22, 0.21, 0.08 × 3.", "The band gap is indirect, from a point near k = (0.5, 0.21, −0.5) to a point near k = (0, 0.39, 0). Both edges of the gap belong to the spin of the negative moments. The least direct gap within one spin lies at a point near k = (0, 0.33, 0). Here k is in the reciprocal axes of the conventional cell."]}, "run_times": {"relaxation_and_ground_state": ["The learned potential PET-OMat, first guess at the structure, which DFT may not use (24 atoms): 8 s on 4 vCPUs (AMD EPYC).", "r²SCAN+U single point, 36 runs (24 atoms): from 25 s to 74 s (both of those: 24 k-points, spin-polarised, light settings) on 4 vCPUs (Intel Xeon), summing to 26 min.", "r²SCAN+U single point, 25 runs (spin-polarised): from 7 s (48 atoms, 21 k-points, light settings) to 36 s (24 atoms, 140 k-points) on 16 vCPUs, summing to 6.4 min.", "r²SCAN+U relaxation, 4 runs (spin-polarised): from 29 s (24 atoms, 36 k-points, 7 steps) to 53 s (24 atoms, 36 k-points, 10 steps) on 16 vCPUs (Intel Xeon), summing to 2.9 min.", "r²SCAN+U single point with band energies, 2 runs (24 atoms, 140 k-points, spin-polarised): 40 s (bands at 47 k-points) and 41 s (bands at 99 k-points) on 16 vCPUs (Intel Xeon).", "Together these used 4.6 vCPU-hours."]}}